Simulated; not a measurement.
{"subject": "Diffusion of one Al adatom at a B step (with a triangular microfacet) of Cu(111)", "series": ["Adatoms at a B step (with a triangular microfacet) of Cu(111), in which the adatom changes", "Al adatoms at a B step (with a triangular microfacet) of metals' close-packed faces, in which the substrate's metal changes"], "substrate": "The cell has Cu₉₆ and one adatom, in 10.07 × 11.81 Å at 90°, and is 24.2 Å high. It was cut from the fcc crystal (a = 3.561 Å in r²SCAN+rVV10), with close-packed rows along x, and its lowest 48 atoms are held. The slab is the vicinal (3 3 2) face, whose straight steps have no kinks and lie only five or six rows apart. The clean slab was relaxed in each semilocal method, also from one random shake, which found nothing lower by over 0.02 eV. No other reconstruction was tried, whatever the real face does.", "method": {"r²SCAN+rVV10": "Plane-wave PAW in the DFT code, with a cutoff of 450 eV (the middle of a smooth one), 3 × 3 k-points centred on Γ, Gaussian smearing of 0.15 eV extrapolated to zero, and a dipole correction. Sites and saddles were run without spin, unless a test of each found a lower magnetic state. Each site and saddle is converged to 0.03 eV/Å on DFT's own forces, and each saddle's DFT curvature along its path is negative or nearly zero, unless a doubt says otherwise. Forces had an SCF tolerance of 1e-6 eV an atom, which is looser than the default. Each energy had the default, and the program's search for lower electronic states.", "PBEsol": "Converged in the same way at its own lattice constant (+0.1%), with a cutoff of 420 eV. Its points began at r²SCAN+rVV10's, and it had no search of its own for other sites or paths.", "RPBE": "Converged in the same way at its own lattice constant (+3.2%), with a cutoff of 420 eV. Its points began at r²SCAN+rVV10's, and it had no search of its own for other sites or paths.", "search": "The learned potential PET-MAD-S v1.6.0, corrected to this case's 28 r²SCAN+rVV10 points, proposed the structures. From 17 unlike places it found 6 sites and traced 4 paths between sites, and 3 exchanges with one surface atom, of which DFT followed the lowest if it came within about 0.6 eV of the hops. Every energy here is DFT's, but which sites a saddle joins, and the stability of each point in other directions, rest on that corrected potential.", "left_out": "The energies have no zero-point or thermal part, and no spin–orbit coupling. The cell is neutral, and the surface has no defects but those named."}, "known_errors": ["Against 5 measured barriers along steps, r²SCAN+rVV10's median error is 35% (0.27 eV), and against 10 measured Ehrlich–Schwoebel barriers it is 0.15 eV (120% of their mean size), with 0.68 eV the worst. PBEsol's are 39% and 136%, and RPBE's 30% and 98%. Always guessing the median measured value would err by 18% and 0.05 eV (44%), so both miss our marks. It was noticed afterwards that one measured descent probably counts from a trap at the step's brink. Counted so, r²SCAN+rVV10's median error falls to 0.10 eV (85%), which still misses. Real steps have kinks, at which descent can be easier. On flat faces, mostly of metals, r²SCAN+rVV10's barriers have a median error of 26% against 87 measurements, which misses our mark of 20%.", "Against 26 measured adsorption energies of metal atoms, nearly all on metals, r²SCAN+rVV10's median error is 26% (0.53 eV; always guessing the measured median gives 15%), and it binds too strongly in 21. That misses our mark of 10%.", "A harder search from other starts, begun on another potential, was made for 7 random cases of this sort (1 slower one had not ended, and may do worse). It changed none of 27 barriers by over 0.03 eV, and 1 more had a value in only one of the searches. Rearranged structures are only met by chance, and it met one over 0.1 eV below the usual search's lowest in none of those cases.", "In 4 random cases at steps, one more layer with a finer k-mesh and more vacuum changed barriers by a mean of 0.02 eV (4% of their mean size) and at most 0.05 eV, and adsorption energies by a mean of 0.01 eV (1% or less of their mean size) and at most 0.01 eV. It changed one case's Ehrlich–Schwoebel barriers by more, from +0.09 to -0.06 eV by a hop, and from -0.07 to -0.16 by exchange. Wider terraces weren't tried. "], "meanings": "An adsorption energy is from the clean slab and the free atom, and is negative where the atom binds. The terrace's hop runs along the step, between the first and second rows behind the edge's own. A barrier for descending counts from the lowest site at the brink, or from the terrace's if the brink has none. An Ehrlich–Schwoebel barrier is the descent's saddle less that of the terrace's hop. In an exchange the adatom takes the place of an atom of the edge, and pushes it out to the step's foot. Exchange on the terrace and along the foot isn't covered, though on some (100) faces it is the terrace's easier move.", "doubts": ["Some of these results are doubtful; see the notes after them."], "energies_eV": {"barrier for hopping on the terrace": {"r²SCAN+rVV10": 0.042, "PBEsol": 0.044, "RPBE": 0.038}, "barrier for hopping along the step's foot": {"r²SCAN+rVV10": 0.305, "PBEsol": 0.3, "RPBE": 0.273}, "barrier for descending by a hop": {"r²SCAN+rVV10": 0.515, "PBEsol": 0.514, "RPBE": 0.449}, "Ehrlich–Schwoebel barrier, by a hop": {"r²SCAN+rVV10": 0.452, "PBEsol": 0.449, "RPBE": 0.382}, "barrier for descending by exchange": {"r²SCAN+rVV10": 0.064, "PBEsol": 0.065, "RPBE": 0.038}, "Ehrlich–Schwoebel barrier, by exchange": {"r²SCAN+rVV10": 0.0, "PBEsol": 0.0, "RPBE": -0.028}, "energy at the step's foot, from the terrace": {"r²SCAN+rVV10": -0.885, "PBEsol": -0.876, "RPBE": -0.743}, "adsorption energy at the step's foot": {"r²SCAN+rVV10": -4.278, "PBEsol": -4.341, "RPBE": -3.462}, "adsorption energy in the rearranged structure": {"r²SCAN+rVV10": -4.45}}, "agreement_between_methods": ["The barrier for hopping along the step's foot spans 0.032 eV among these 3 methods, or 11% of their mean size.", "The adsorption energy at the step's foot spans 0.879 eV among these 3 methods, or 22% of their mean size.", "Of descent by a hop and descent by exchange, descent by exchange is lower in r²SCAN+rVV10, PBEsol and RPBE."], "rates_per_second": {"about": "At 25, 100, 250 and 400 °C, for crossing one copy of that saddle from the site that its barrier counts from, by transition-state theory with no tunnelling or recrossing. Every method takes r²SCAN+rVV10's prefactors, which treat the adatom alone, on a held slab, as a quantum harmonic oscillator. The prefactors haven't been checked against measurements, and an error of 0.1 eV in a barrier changes a rate 49-fold at 25 °C and 5.6-fold at 400 °C.", "hopping on the terrace": {"prefactor": "2.6e12, 2.6e12, 2.6e12, 2.6e12 (from vibrations of 3.6, 3.9 and 7.9 THz at the site, and 5.2 and 8.1 THz across the saddle)", "note": "The barrier is under 3 kT from 25 °C in r²SCAN+rVV10, PBEsol and RPBE. The motion is then no longer by separate hops, and the rate is only a scale.", "r²SCAN+rVV10": "5.1e11, 7.1e11, 1.0e12, 1.3e12", "PBEsol": "4.7e11, 6.7e11, 9.9e11, 1.2e12", "RPBE": "6.0e11, 8.0e11, 1.1e12, 1.4e12", "fastest_over_slowest": "1.3, 1.2, 1.1, 1.1"}, "hopping along the step's foot": {"prefactor": "3.8e12, 3.8e12, 3.8e12, 3.8e12 (from vibrations of 4.3, 7.2 and 7.6 THz at the site, and 7.1 and 8.9 THz across the saddle)", "r²SCAN+rVV10": "2.6e7, 2.9e8, 4.3e9, 2.0e10", "PBEsol": "3.2e7, 3.3e8, 4.9e9, 2.1e10", "RPBE": "9.2e7, 7.7e8, 8.8e9, 3.4e10", "fastest_over_slowest": "3.5, 2.7, 2, 1.7"}, "descending by a hop": {"prefactor": "3.6e12, 3.6e12, 3.6e12, 3.6e12 (from vibrations of 3.8, 3.9 and 8.1 THz at the site, and 4.6 and 7.3 THz across the saddle)", "r²SCAN+rVV10": "7.2e3, 4.0e5, 3.9e7, 5.0e8", "PBEsol": "7.5e3, 4.1e5, 4.0e7, 5.1e8", "RPBE": "9.4e4, 3.1e6, 1.7e8, 1.6e9", "fastest_over_slowest": "13, 7.8, 4.3, 3.1"}, "descending by exchange": {"prefactor": "2.6e12, 2.6e12, 2.6e12, 2.6e12 (assumed to be that for hopping on the terrace, so these rates may be tenfold off or more)", "note": "The barrier is under 3 kT from 25 °C in r²SCAN+rVV10, PBEsol and RPBE. The motion is then no longer by separate hops, and the rate is only a scale.", "r²SCAN+rVV10": "2.2e11, 3.6e11, 6.3e11, 8.7e11", "PBEsol": "2.1e11, 3.5e11, 6.2e11, 8.6e11", "RPBE": "6.0e11, 8.0e11, 1.1e12, 1.4e12", "fastest_over_slowest": "2.9, 2.3, 1.8, 1.6"}}, "sites_and_saddles_in_r²SCAN+rVV10": {"terrace site": {"nearest_neighbours_A": "1 Cu at 2.38, 1 Cu at 2.39, 1 Cu at 2.40", "distance_beyond_the_edge's_row_A": -2.82, "height_over_the_edge's_row_A": 1.92, "most_displaced_atom_of_the_slab": "Cu, by 0.05 Å", "adatom's_Bader_charge_e": 0.91, "adatom's_Hirshfeld_moment_muB": 0.0, "change_in_the_work_function_eV": -0.24, "atoms_around_the_adatom_A": "Al 0.00 0.00 0.00; Cu -1.30 1.02 -1.71; Cu 1.31 1.02 -1.71; Cu 0.00 -1.16 -2.10; Cu 0.00 3.09 -1.38; Cu -2.51 -1.13 -2.04; Cu 2.51 -1.13 -2.04; Cu -1.25 -0.04 -3.95; Cu 1.26 -0.04 -3.95; Cu 0.00 2.11 -3.60"}, "saddle on the terrace": {"energy_over_the_terrace_site_eV": 0.042, "nearest_neighbours_A": "1 Cu at 2.32, 1 Cu at 2.33, 1 Cu at 2.68, 1 Cu at 2.78", "distance_beyond_the_edge's_row_A": -3.25, "height_over_the_edge's_row_A": 1.89, "most_displaced_atom_of_the_slab": "Cu, by 0.14 Å", "adatom's_Bader_charge_e": 0.89, "adatom's_Hirshfeld_moment_muB": 0.0, "change_in_the_work_function_eV": -0.23, "adatom's_rough_share_of_the_motion_along_the_path": 0.97, "atoms_around_the_adatom_A": "Al 0.00 0.00 0.00; Cu 0.75 -0.78 -2.05; Cu -0.63 1.52 -1.64; Cu -1.78 -0.70 -1.88; Cu 1.89 1.37 -1.50; Cu -0.56 -2.86 -2.32; Cu -3.10 1.43 -1.58; Cu 0.69 3.55 -1.28; Cu 3.23 -0.72 -1.96; Cu -0.56 0.38 -3.85"}, "site at the brink": {"energy_over_the_terrace_site_eV": -0.021, "nearest_neighbours_A": "2 Cu at 2.38, 1 Cu at 2.39", "distance_beyond_the_edge's_row_A": -1.38, "height_over_the_edge's_row_A": 1.88, "most_displaced_atom_of_the_slab": "Cu, by 0.07 Å", "adatom's_Bader_charge_e": 0.91, "adatom's_Hirshfeld_moment_muB": 0.0, "change_in_the_work_function_eV": -0.22, "atoms_around_the_adatom_A": "Al 0.00 0.00 0.00; Cu 1.30 -0.45 -1.93; Cu -1.31 -0.45 -1.93; Cu 0.00 1.75 -1.63; Cu 2.50 1.67 -1.59; Cu 0.00 -2.55 -2.26; Cu -2.50 1.67 -1.59; Cu 0.00 0.70 -3.82"}, "saddle of the descent by a hop": {"energy_over_the_terrace_site_eV": 0.494, "nearest_neighbours_A": "1 Cu at 2.34, 1 Cu at 2.35", "distance_beyond_the_edge's_row_A": 0.97, "height_over_the_edge's_row_A": 1.67, "most_displaced_atom_of_the_slab": "Cu, by 0.06 Å", "adatom's_Bader_charge_e": 0.82, "adatom's_Hirshfeld_moment_muB": 0.0, "change_in_the_work_function_eV": -0.24, "adatom's_rough_share_of_the_motion_along_the_path": 0.98, "atoms_around_the_adatom_A": "Al 0.00 0.00 0.00; Cu -1.31 -0.66 -1.83; Cu 1.31 -0.66 -1.83; Cu 0.00 -2.77 -2.10; Cu 0.00 0.53 -3.57; Cu -3.78 -0.65 -1.80; Cu 3.78 -0.65 -1.80"}, "saddle of the descent by exchange": {"energy_over_the_terrace_site_eV": 0.042, "nearest_neighbours_A": "1 Cu at 2.31, 1 Cu at 2.34, 1 Cu at 2.46", "distance_beyond_the_edge's_row_A": -0.93, "height_over_the_edge's_row_A": 1.67, "most_displaced_atom_of_the_slab": "Cu, by 0.56 Å", "adatom's_Bader_charge_e": 0.96, "adatom's_Hirshfeld_moment_muB": 0.0, "change_in_the_work_function_eV": -0.18, "adatom's_rough_share_of_the_motion_along_the_path": 0.25, "atoms_around_the_adatom_A": "Al 0.00 0.00 0.00; Cu -0.33 1.76 -1.46; Cu 1.06 -1.00 -1.83; Cu -1.50 -0.89 -1.73; Cu 2.11 1.16 -1.42; Cu -2.75 1.22 -1.46; Cu -0.26 0.25 -3.63; Cu -0.26 -3.05 -2.14; Cu 3.52 -0.91 -1.77"}, "site at the step's foot": {"energy_over_the_terrace_site_eV": -0.885, "nearest_neighbours_A": "1 Cu at 2.43, 2 Cu at 2.46, 1 Cu at 2.47, 1 Cu at 2.48", "distance_beyond_the_edge's_row_A": 2.15, "height_over_the_edge's_row_A": -0.02, "most_displaced_atom_of_the_slab": "Cu, by 0.14 Å", "adatom's_Bader_charge_e": 1.09, "adatom's_Hirshfeld_moment_muB": 0.0, "change_in_the_work_function_eV": -0.05, "atoms_around_the_adatom_A": "Al 0.00 0.00 0.00; Cu 0.00 -0.99 -2.22; Cu 1.27 1.21 -1.73; Cu -1.27 1.21 -1.73; Cu 1.25 -2.12 -0.31; Cu -1.25 -2.12 -0.31; Cu 2.52 -0.93 -2.08; Cu -2.52 -0.93 -2.08; Cu 0.00 3.31 -1.36"}, "saddle along the step's foot": {"energy_over_the_terrace_site_eV": -0.58, "nearest_neighbours_A": "1 Cu at 2.29, 1 Cu at 2.30, 2 Cu at 2.60", "distance_beyond_the_edge's_row_A": 2.1, "height_over_the_edge's_row_A": -0.02, "most_displaced_atom_of_the_slab": "Cu, by 0.23 Å", "adatom's_Bader_charge_e": 1.16, "adatom's_Hirshfeld_moment_muB": 0.0, "change_in_the_work_function_eV": -0.06, "adatom's_rough_share_of_the_motion_along_the_path": 0.89, "atoms_around_the_adatom_A": "Al 0.00 0.00 0.00; Cu 0.00 1.36 -1.85; Cu 0.00 -2.28 -0.25; Cu 1.25 -0.90 -2.09; Cu -1.25 -0.90 -2.09; Cu -2.47 -2.07 -0.31; Cu 2.48 -2.07 -0.31; Cu 2.50 1.22 -1.71; Cu -2.50 1.22 -1.71; Cu -1.27 3.38 -1.37; Cu 1.27 3.38 -1.37; Cu 0.00 -3.10 -2.53; Cu 0.00 0.14 -4.02"}, "rearranged structure": {"energy_over_the_terrace_site_eV": -1.057, "nearest_neighbours_A": "1 Cu at 2.48, 2 Cu at 2.52, 2 Cu at 2.53, 1 Cu at 2.56, 1 Cu at 2.57, 1 Cu at 2.61", "distance_beyond_the_edge's_row_A": 0.06, "height_over_the_edge's_row_A": 0.16, "most_displaced_atom_of_the_slab": "Cu, by 2.53 Å, with its neighbours 1 Cu at 2.37, 1 Cu at 2.43, 1 Cu at 2.45, 1 Cu at 2.46, 1 Al at 2.48 Å", "adatom's_Bader_charge_e": 1.35, "adatom's_Hirshfeld_moment_muB": 0.0, "change_in_the_work_function_eV": -0.04, "atoms_around_the_adatom_A": "Al 0.00 0.00 0.00; Cu -1.31 2.10 0.17; Cu -2.51 -0.02 -0.12; Cu 1.26 -2.14 -0.45; Cu 2.52 -0.04 -0.15; Cu -1.26 -2.15 -0.46; Cu 1.27 1.15 -1.91; Cu 0.00 -1.03 -2.36; Cu -1.26 1.12 -1.99; Cu -2.52 -1.04 -2.35; Cu 2.52 -1.03 -2.36; Cu 0.01 3.28 -1.54"}}, "clean_surface": {"work_function_eV": {"r²SCAN+rVV10": 4.74, "PBEsol": 4.77, "RPBE": 4.43}}, "free_atom": {"moment_muB": {"r²SCAN+rVV10": 1.0, "PBEsol": 1.0, "RPBE": 1.0}}, "notes_on_the_results": {"doubts": ["The search met a structure in which the atom has gone beneath the surface, or displaced or reacted with its atoms, and which is 0.17 eV lower in r²SCAN+rVV10. So any barriers are those of a metastable adatom. In r²SCAN+rVV10 that structure is the exchange's end."]}, "run_times": ["r²SCAN+rVV10 relaxation of a bulk metal in the DFT code (1 atoms): 8 s on 8 vCPUs (AMD EPYC).", "r²SCAN+rVV10 relaxation of a clean slab (96 atoms): 491 s on 16 vCPUs (AMD EPYC).", "search for sites and paths on the learned potential PET-MAD-S v1.6.0 (97 atoms): 270 s on 8 vCPUs (Intel Xeon).", "r²SCAN+rVV10 single points that steer the search in the DFT code, 4 runs (97 atoms): 148 to 512 s each on 16 vCPUs (AMD EPYC, Intel Xeon, Intel Xeon 6975P-C).", "search for sites and paths on the learned potential PET-MAD-S v1.6.0, corrected to the DFT points so far, 4 runs (97 atoms): 219 to 380 s each on 8 vCPUs (AMD EPYC, Intel Xeon).", "r²SCAN+rVV10 points that settle a minimum, and its search for lower states, in the DFT code, 5 runs (97 atoms): 875 to 1,283 s each on 16 vCPUs (AMD EPYC, AMD EPYC 9755, Intel Xeon, Intel Xeon 6975P-C).", "r²SCAN+rVV10 points that settle a saddle, and its search for lower states, in the DFT code, 4 runs (97 atoms): 1,093 to 2,210 s each on 16 vCPUs (AMD EPYC 9755, Intel Xeon, Intel Xeon 6975P-C).", "r²SCAN+rVV10 single point of a clean slab, with the search for lower states, in the DFT code (96 atoms): 538 s on 16 vCPUs (AMD EPYC).", "r²SCAN+rVV10 states of a free atom in the DFT code (1 atoms): 222 s on 8 vCPUs (AMD EPYC).", "r²SCAN+rVV10 single points for the adatom's vibrations in the DFT code, 6 runs (97 atoms): 286 to 1,557 s each on 16 vCPUs (AMD EPYC, Intel Xeon).", "PBEsol relaxation of a bulk metal in the DFT code (1 atoms): 7 s on 8 vCPUs (AMD EPYC).", "PBEsol relaxation of a clean slab, 2 runs (96 atoms): 31 to 380 s each on 16 vCPUs (AMD EPYC).", "PBEsol single point of a clean slab, with the search for lower states, in the DFT code (96 atoms): 314 s on 16 vCPUs (AMD EPYC).", "PBEsol states of a free atom in the DFT code (1 atoms): 65 s on 8 vCPUs (AMD EPYC).", "PBEsol points that settle a minimum, and its search for lower states, in the DFT code, 3 runs (97 atoms): 617 to 666 s each on 16 vCPUs (AMD EPYC, Intel Xeon).", "PBEsol points that settle a saddle, and its search for lower states, in the DFT code, 4 runs (97 atoms): 400 to 1,083 s each on 16 vCPUs (AMD EPYC, Intel Xeon).", "RPBE relaxation of a bulk metal in the DFT code (1 atoms): 6 s on 8 vCPUs (AMD EPYC).", "RPBE relaxation of a clean slab, 2 runs (96 atoms): 41 to 372 s each on 16 vCPUs (AMD EPYC).", "RPBE single point of a clean slab, with the search for lower states, in the DFT code (96 atoms): 398 s on 16 vCPUs (AMD EPYC).", "RPBE states of a free atom in the DFT code (1 atoms): 41 s on 8 vCPUs (AMD EPYC).", "RPBE points that settle a minimum, and its search for lower states, in the DFT code, 3 runs (97 atoms): 422 to 737 s each on 16 vCPUs (Intel Xeon).", "RPBE points that settle a saddle, and its search for lower states, in the DFT code, 4 runs (97 atoms): 570 to 1,231 s each on 16 vCPUs (AMD EPYC, Intel Xeon)."]}